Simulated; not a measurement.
{"material": "amorphous Al₅₂Ta₃₅Si₈Ti₅ oxide", "family": "silicate, aluminate and oxynitride glasses", "design": {"Al": 52, "Mg": 0, "Sr": 0, "La": 0, "Y": 0, "Sc": 0, "Ta": 35, "Ti": 5, "nitrogen": 0}, "nominal_atomic_percent": {"Al": 17.84, "Ta": 12.01, "Si": 2.74, "Ti": 1.72, "O": 65.69}, "method": "A learned potential (a NEP fitted to r²SCAN) cooled 16 melts of about 401 atoms from 3225 K at 7 K/ps in LAMMPS. Anions were kept from pairing in the melts, and any percentage of N in the name is of the anions. The densities and neighbours are the potential's, at 300 K, over the 16 that stayed amorphous. The mean coordination counts the anions around a cation, which lie within 2.4 Å of Al, 2.1 Å of Si, 2.6 Å of Ta and 2.55 Å of Ti. The neighbours are counted in the same way. The rest are means over small cells, which the potential quenched faster. r²SCAN in the DFT code relaxed the atoms without spin, in a cell whose volume the potential had set, and HSE06 was run on the result. A gap lies between a cell's highest filled and lowest empty levels at Γ, so tail and defect states count. The formation energy is from the elements' crystals and O₂ and N₂ molecules, with no correction. The quench is many orders of magnitude faster than any real melt's, and the glass has no hydrogen or pores, so a deposited film may be denser or lighter. This composition may crystallise or unmix when it is really melted.", "check_against_measurements": {"summary": "This method's density was compared with 56 measurements on bulk silicate, aluminate and oxynitride glasses, of which 23 were new after the potential's last refit. It was 4% low on average and 11% low at worst, in the only glass with Ta, and a change between two glasses was off by 3.7% (root mean square). Only one glass had Ti, and every one with nitrogen also had Mg, Sr, Sc, Y or La. The number density is the same quantity over the known mean mass, so it has the same errors. No deposited film was compared, and nor was any gap, formation energy or coordination number.", "properties": {"density": {"bar": "met", "least_change_taken_as_resolved": "8%"}, "number density": {"bar": "met", "least_change_taken_as_resolved": "8%"}}}, "density_g_per_cm3": {"mean": 4.765, "standard_error": 0.018}, "atoms_per_nm3": {"mean": 74.258, "standard_error": 0.263}, "mean_coordination": {"mean": 4.792, "standard_error": 0.014}, "formation_energy_ev_per_atom": {"mean": -3.037, "standard_error": 0.005}, "r2scan_gap_ev": {"mean": 3.501, "standard_error": 0.06}, "hse06_gap_ev": {"mean": 4.794, "standard_error": 0.067}, "each_glass_density_g_per_cm3": [4.67, 4.806, 4.613, 4.779, 4.796, 4.83, 4.748, 4.771, 4.948, 4.74, 4.756, 4.769, 4.716, 4.809, 4.708, 4.782], "neighbours": {"Al": {"O": {"number": 4.423, "distance_angstrom": 1.816}}, "Si": {"O": {"number": 4.017, "distance_angstrom": 1.633}}, "Ta": {"O": {"number": 5.469, "distance_angstrom": 1.988}}, "Ti": {"O": {"number": 5.127, "distance_angstrom": 1.948}}}, "small_cells": {"asked": 6, "relaxed": 6, "with_hse06": 6, "whose_relaxation_ended_early": 0, "with_crystalline_order": 0}, "run_times": ["a learned potential's quench at 7 K/ps in LAMMPS, 4 melts to a run, 4 runs (397 to 402 atoms): 3,673 to 4,606 s each on 4 vCPUs (AMD EPYC).", "a learned potential's quench of 6 small cells in LAMMPS (79 atoms): 196 s on 4 vCPUs (AMD EPYC).", "r²SCAN relaxation, 6 runs (79 to 82 atoms): 37 to 93 s each on 16 vCPUs (AMD EPYC, Intel Xeon).", "r²SCAN single point, 6 runs (79 to 82 atoms): 8 to 12 s each on 16 vCPUs (AMD EPYC, Intel Xeon).", "HSE06 single point, 6 runs (79 to 82 atoms): 16 to 35 s each on 16 vCPUs (AMD EPYC, Intel Xeon)."]}